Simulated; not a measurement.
{"formula": "C38H34N6O2", "space_group": "P-1", "property": "band gap", "method": {"name": "HSE06, without phonons or spin–orbit coupling, but for the values that name the coupling", "program": "dft", "known_error": ""}, "notes": ["Coordinates of k are in the reciprocal axes of the conventional cell."], "structure": {"cell": {"a": 9.214, "b": 9.127, "c": 9.405, "alpha": 103.16, "beta": 90.52, "gamma": 94.2}, "sites": [["C", "2i", 0.0026, 0.3009, 0.2447], ["C", "2i", 0.0089, 0.4578, 0.2807], ["C", "2i", 0.1087, 0.227, 0.3017], ["C", "2i", 0.1139, 0.7948, 0.8553], ["C", "2i", 0.1204, 0.54, 0.3721], ["C", "2i", 0.2081, 0.6442, 0.0137], ["C", "2i", 0.2236, 0.2138, 0.8456], ["C", "2i", 0.2214, 0.3094, 0.3909], ["C", "2i", 0.2274, 0.4663, 0.4263], ["C", "2i", 0.2105, 0.9538, 0.4993], ["C", "2i", 0.3131, 0.5621, 0.0549], ["C", "2i", 0.3481, 0.6864, 0.8176], ["C", "2i", 0.3676, 0.1778, 0.8262], ["C", "2i", 0.3677, 0.0578, 0.0388], ["C", "2i", 0.4347, 0.0872, 0.9132], ["C", "2i", 0.4417, 0.2217, 0.713], ["C", "2i", 0.4309, 0.973, 0.1233], ["C", "2i", 0.4423, 0.5411, 0.9772], ["C", "2i", 0.4558, 0.6049, 0.8546], ["H", "2i", 0.0728, 0.4818, 0.7606], ["H", "2i", 0.0662, 0.8536, 0.9563], ["H", "2i", 0.1025, 0.1043, 0.2756], ["H", "2i", 0.1072, 0.6646, 0.0706], ["H", "2i", 0.1229, 0.6618, 0.4028], ["H", "2i", 0.1678, 0.8775, 0.8021], ["H", "2i", 0.1454, 0.894, 0.402], ["H", "2i", 0.1381, 1.0183, 0.5765], ["H", "2i", 0.2652, 0.1053, 0.0711], ["H", "2i", 0.3049, 0.2525, 0.4339], ["H", "2i", 0.2922, 0.5164, 0.1498], ["H", "2i", 0.2915, 0.0332, 0.4673], ["H", "2i", 0.3153, 0.5306, 0.4959], ["H", "2i", 0.3539, 0.7417, 0.7273], ["H", "2i", 0.3554, 0.8104, 0.5058], ["H", "2i", 0.3768, 0.9541, 0.2203], ["H", "2i", 0.4492, 0.406, 0.2125], ["O", "2i", 0.2776, 0.853, 0.5687], ["N", "2i", 0.1025, 0.2417, 0.8633], ["N", "2i", 0.227, 0.7063, 0.897], ["N", "2i", 0.5083, 0.2601, 0.6211]], "relaxed_in": "r²SCAN+rVV10", "starting_structure": "a measured one from the Crystallography Open Database"}, "values": {"band_gap_eV": 0.9, "gap_type": "direct", "valence_top_at": "zone-boundary point k = (0.5, 0, −0.5)", "conduction_bottom_at": "zone-boundary point k = (0.5, 0, −0.5)", "least_direct_gap_eV": 0.9, "band_gap_with_spin_orbit_eV": 0.9}, "ground_state": {"method": "r²SCAN+rVV10", "program": "dft", "energy_above_hull_meV_per_atom": 233, "band_gap_eV": 0.55, "magnetic_order": "none"}, "notes_on_the_results": {"notes": ["The valence bands are as high at the zone-boundary point k = (0, 0, 0.5), to within 0.01 eV.", "Spin–orbit coupling doesn't change the gap in r²SCAN on this structure, and so is taken not to change HSE06's.", "The remaining notes are on the crystal's structure and ground state.", "Its volume ends 5% smaller than in the measured structure from which it began. The calculation leaves out thermal and zero-point expansion."]}, "run_times": {"this_property": ["HSE06 single point with band energies (80 atoms, 12 k-points, bands at 7 k-points): 53 s on 32 vCPUs (Intel Xeon).", "r²SCAN single point, 2 runs (80 atoms): 11 s (18 k-points) and 32 s (48 k-points) on 16 vCPUs (Intel Xeon).", "r²SCAN single point with band energies, 2 runs (80 atoms, 36 k-points): 42 s (bands at 46 k-points) and 83 s (bands at 106 k-points) on 16 vCPUs (Intel Xeon).", "r²SCAN+SOC single point with band energies (80 atoms, 3×3×3 k-mesh, with a search for the band edges over many further k-points): 54 s on 16 vCPUs (Intel Xeon).", "Together these used 87 vCPU-minutes.", "Of these, the runs added for a study of the band edges with spin–orbit coupling (methods run: r²SCAN, r²SCAN+SOC) used 59 vCPU-minutes.", "A calculation may also rest on runs that weren't added for it."]}}